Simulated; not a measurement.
{"formula": "Pd2PtAg", "space_group": "R-3m", "property": "magnetic ordering temperature, exchange couplings and magnons", "method": {"name": "r²SCAN linear response, with a classical Monte Carlo", "program": "The DFT code and UppASD 6.0.2"}, "notes": ["The spins are turned slightly, with all the electrons free to relax, and the energy is mapped on E = −Σ J e·e over pairs of unit vectors, so a positive J favours parallel spins.", "The model leaves out anisotropy, which can hold a collinear order against a small gain.", "The Curie–Weiss temperature is much rougher than an ordering temperature, and can have the wrong sign where couplings compete.", "A coupling's neighbours are the number of such pairs that an atom of its first site has, on average.", "The values leave out spin–orbit coupling."], "caution": "Some of these results are doubtful; see the notes after them.", "structure": {"cell": {"a": 2.78, "c": 27.759}, "sites": [["Pd", "6c", 0, 0, 0.2509], ["Pt", "3a", 0, 0, 0], ["Ag", "3b", 0, 0, 0.5]], "relaxed_in": "r²SCAN", "starting_structure": "a calculated one from the Alexandria database"}, "values": {"curie_temperature_K": null, "mean_field_temperature_K": 166, "curie_weiss_temperature_K": 166, "model_keeps_the_order": false, "magnon_bandwidth_meV": null, "mean_spins_with_what_they_induce_μB": {"Pd": 0.22, "Pt": 0.27}, "chief_couplings": [{"pair": "Pd–Pd", "distance_Å": 2.78, "neighbours": 6, "J_meV": 3.59}, {"pair": "Pd–Pd", "distance_Å": 5.59, "neighbours": 3, "J_meV": 1.64}, {"pair": "Pt–Pt", "distance_Å": 2.78, "neighbours": 6, "J_meV": 3.67}, {"pair": "Pt–Pt", "distance_Å": 4.82, "neighbours": 6, "J_meV": 0.85}, {"pair": "Pd–Pt", "distance_Å": 2.8, "neighbours": 3, "J_meV": 2.76}, {"pair": "Pd–Pt", "distance_Å": 3.94, "neighbours": 3, "J_meV": 1.38}, {"pair": "Pd–Pt", "distance_Å": 4.82, "neighbours": 6, "J_meV": 0.34}, {"pair": "Pd–Pt", "distance_Å": 7.5, "neighbours": 6, "J_meV": 0.07}]}, "ground_state": {"method": "r²SCAN", "program": "dft", "energy_above_hull_meV_per_atom": 31, "magnetic_order": "ferromagnetic", "kind_of_order_is_decided_in_this_method": false}, "notes_on_the_results": {"notes": ["In this calculation it is a metal.", "All of one atom's couplings add up to: Pd +40.7, Pt +46.6 meV. The model fades them out between 12 and 24 Å, and each sum is of the faded ones, though the chief couplings are given whole.", "Cooled in UppASD, the model ends in another collinear order, 0.04 meV per spin below this order. That gain is 0.2% of the cooled state's energy. In that state the Pd–Pt pairs at 7.50 Å that are parallel in this order have a mean cosine of −1.00, and the Pd–Pt pairs at 8.47 Å that are parallel in this order have a mean cosine of −1.00.", "In a classical Monte Carlo (UppASD) the cooled state orders at 104 K, against 166 K in mean field. Since that state isn't the collinear order that was calculated, only the mean-field figure, which is nearly the same for both, is given as a value. In one direction its order has next to no stiffness, since its layers or chains are hardly coupled or since couplings cancel, and a lone layer or chain of such spins never quite orders. So the Monte Carlo's figure is only an estimate: the temperature at which the order spreads across the finite sample that was simulated, or across one of its layers. Whether and where the real crystal orders would depend on its anisotropy and on quantum fluctuations, which are left out.", "The response is on a k-mesh of 1,568 points, with a smearing of 0.1 eV.", "A metal's distant couplings converge slowly. In our test on 142 metals of up to 16 atoms, by the force theorem, a k-mesh 1.5 times as fine, with the couplings faded out by 36 Å, changed the mean-field temperature by a median 1%. It changed those stiffnesses and magnon speeds that we would give as values by a median 3%, and one in ten by over 14%, and it reversed the order's stability against small turns in 9 of the metals.", "The remaining notes are on the crystal's structure and ground state.", "The crystal lies 31 meV per atom above another structure of this formula, one from OQMD in space group Cmmm.", "The magnetic order is undecided, since the lowest states are too close to rank with confidence. DFT often gives a metal weak moments that the real one lacks, so this one's may not be real.", "Spin–orbit coupling takes the ground state's largest spin moment from 0.25 to 0.17 μB."]}, "run_times": {"this_property": ["r²SCAN single point (4 atoms, 256 k-points, spin-polarised, light settings): 6 s on 4 vCPUs (Intel Xeon).", "r²SCAN single point with exchange couplings (4 atoms, 1,568 k-points, spin-polarised): 11 min on 8 vCPUs (Intel Xeon).", "UppASD, classical Heisenberg Monte Carlo temperature scan with the model's ground state (3 spins and 4,176 couplings per cell, supercells of some thousands of spins): 36 min on 4 vCPUs (AMD EPYC).", "Together these used 3.9 vCPU-hours."]}}